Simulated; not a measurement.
{"formula": "Na3Fe2Cl8", "space_group": "C2/m", "property": "magnetic ordering temperature, exchange couplings and magnons", "method": {"name": "r²SCAN linear response, with a classical Monte Carlo", "program": "The DFT code and UppASD 6.0.2", "known_error": "For each of ten metals of 3d elements in our tests, it gave too high an ordering temperature, by a factor of up to two, and for SrFeO₃ by four."}, "notes": ["These values belong to the calculated collinear order, which may well not be the real one, and another order would have others.", "The spins are turned slightly, with all the electrons free to relax, and the energy is mapped on E = −Σ J e·e over pairs of unit vectors, so a positive J favours parallel spins.", "The response is on a k-mesh of 336 points, with 142 empty bands and a smearing of 0.1 eV.", "The response leaves out the U with which the crystal was relaxed.", "The model leaves out anisotropy, which can hold a collinear order against a small gain.", "The Curie–Weiss temperature is much rougher than an ordering temperature, and can have the wrong sign where couplings compete.", "A coupling's neighbours are the number of such pairs that an atom of its first site has, on average.", "An element's sites are numbered as they come in the structure.", "The remaining notes are on the crystal's structure and ground state.", "r²SCAN+U+rVV10 can choose the wrong magnetic order, or give one to a crystal that really has none."], "caution": "Some of these results are doubtful; see the notes after them.", "structure": {"cell": {"a": 12.895, "b": 7.86, "c": 6.77, "beta": 111.23}, "sites": [["Na", "2a", 0, 0, 0], ["Na", "4h", 0, 0.2671, 0.5], ["Fe", "4i", 0.3151, 0, 0.8701], ["Cl", "4i", 0.1234, 0, 0.7397], ["Cl", "4i", 0.3632, 0, 0.2256], ["Cl", "8j", 0.1272, 0.2635, 0.2482]], "relaxed_in": "r²SCAN+U+rVV10 (U = 2.5 eV on Fe)", "starting_structure": "a calculated one from the Alexandria database"}, "values": {"curie_temperature_K": null, "mean_field_temperature_K": null, "curie_weiss_temperature_K": 4.8, "model_keeps_the_order": false, "magnon_bandwidth_meV": null, "mean_spins_with_what_they_induce_μB": {"Fe": 4.49}, "chief_couplings": [{"pair": "Fe–Fe", "distance_Å": 4.44, "neighbours": 1, "J_meV": 1.22}, {"pair": "Fe–Fe", "distance_Å": 4.85, "neighbours": 2, "J_meV": 0.43}, {"pair": "Fe–Fe", "distance_Å": 6.11, "neighbours": 2, "J_meV": 0.49}, {"pair": "Fe–Fe", "distance_Å": 7.55, "neighbours": 4, "J_meV": -0.22}, {"pair": "Fe–Fe", "distance_Å": 7.86, "neighbours": 1, "J_meV": -0.56}, {"pair": "Fe–Fe", "distance_Å": 7.86, "neighbours": 2, "J_meV": -0.18}, {"pair": "Fe–Fe", "distance_Å": 8.13, "neighbours": 1, "J_meV": -0.25}]}, "ground_state": {"method": "r²SCAN+U+rVV10", "program": "dft", "energy_above_hull_meV_per_atom": 54, "magnetic_order": "ferromagnetic", "kind_of_order_is_decided_in_this_method": false}, "notes_on_the_results": {"notes": ["An oxide or a halide without a gap is often a false metal, whose couplings can be far from the real crystal's.", "In this calculation it is a metal. The moments on Cl2 (0.11 μB) and Cl3 (0.11 μB) count as induced, and not as spins.", "All of one atom's couplings add up to: Fe +1.24 meV. The model fades them out between 7 and 14 Å, and each sum is of the faded ones, though the chief couplings are given whole.", "Cooled in UppASD, the model ends in a spiral with a period of about 10 Å, 0.68 meV per spin below this order. That gain is 52.4% of the cooled state's energy. In that state the Fe–Fe pairs at 4.85 Å that are parallel in this order have a mean cosine of −0.71, and the Fe–Fe pairs at 7.55 Å that are parallel in this order have a mean cosine of −0.71.", "In a classical Monte Carlo (UppASD) the cooled state orders at 4.4 K, against 10 K in mean field. Since that state isn't the collinear order that was calculated, neither of its temperatures is given as a value. Couplings from small turns may not hold so far from the calculated order, so they suggest only that turning some spins would lower it.", "The remaining notes are on the crystal's structure and ground state.", "The magnetic order is undecided, since the lowest states are too close to rank with confidence.", "The crystal comes out as a metal with its U, which suits insulators: a U favours moments, and an order of charges or orbitals that would open a gap can be missed."]}, "run_times": {"this_property": ["r²SCAN single point (13 atoms, 60 k-points, spin-polarised, light settings): 40 s on 4 vCPUs (Intel Xeon).", "r²SCAN single point with exchange couplings (13 atoms, 336 k-points, spin-polarised): 22 min on 16 vCPUs (Intel Xeon).", "UppASD, classical Heisenberg Monte Carlo temperature scan with the model's ground state (2 spins and 71 couplings per cell, supercells of some thousands of spins): 38 s on 16 vCPUs (Intel Xeon).", "Together these used 5.9 vCPU-hours."]}}